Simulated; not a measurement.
{"formula": "K4TeO5", "space_group": "I4", "property": "orbital make-up of the electronic states", "method": {"name": "r²SCAN, with Löwdin's projections of the states", "program": "our DFT code", "known_error": "In our tests on 61 crystals, our DFT code and VASP agreed within 0.05 eV on a centre and 1 point on a share nine times in ten, but another choice of orbitals often changes a share by 10 to 60% of itself, and typically moves a centre by 0.1 eV, or by 0.3 for an early metal's d and 0.7 for a metal's p."}, "notes": ["Our DFT code projects the states on free atoms' orbitals, made orthogonal by Löwdin's method, and our own script averages over energy, so counts and shares are approximate.", "A shell's centre is the mean energy of the middle 80% of its filled states, over all its element's atoms, and its marks are the means around their 10% and 90% points. Its count includes its share of the bonds, so a formally empty shell has one too.", "What a shell has below the lowest energy that is counted, as in the 2s bands of N, O and F, is left out, so its count can be short.", "Energies are from the valence-band top, and states are counted down to −12 eV, or −17 for K 3p and Te 5s. A shell may have gaps between its marks, so its centre is a mean and needn't be a level. Weight in a distant band can pull a mark far out, and the centre too.", "The shares of the highest filled and the lowest empty state are means over any states that are degenerate with them. Those within 0.3 eV can differ, since a flatter band nearby can outweigh that state.", "These states are calculated without spin–orbit coupling, which would split Te 5p.", "The remaining notes are on the crystal's structure and ground state.", "The gap in r²SCAN is typically 20 to 30% too narrow, by our tests."], "caution": "Some of these results are doubtful; see the notes after them.", "structure": {"cell": {"a": 7.995, "c": 5.589}, "sites": [["K", "8c", 0.0902, 0.2994, 0], ["Te", "2a", 0, 0, 0.4638], ["O", "2a", 0, 0, 0.1313], ["O", "8c", 0.0745, 0.2243, 0.5245]], "relaxed_in": "r²SCAN", "starting_structure": "a calculated one from the Open Quantum Materials Database"}, "values": {"filled_shells": {"K 3p": {"electrons_per_atom": 6.0, "centre_eV": -12.32, "lower_mark_eV": -12.6, "upper_mark_eV": -12.1}, "Te 5s": {"electrons_per_atom": 0.7, "centre_eV": -8.55, "lower_mark_eV": -8.9, "upper_mark_eV": -8.5}, "Te 5p": {"electrons_per_atom": 1.4, "centre_eV": -4.45, "lower_mark_eV": -4.6, "upper_mark_eV": -4.2}, "O 2p": {"electrons_per_atom": 5.1, "centre_eV": -1.72, "lower_mark_eV": -4.5, "upper_mark_eV": -0.5}}, "shares_within_0.3_eV_of_the_valence_band_top_percent": {"O 2p": 98, "the rest": 2}, "shares_within_0.3_eV_of_the_conduction_band_bottom_percent": {"O 2p": 33, "Te 5s": 11, "Te 5p": 4, "the rest": 52}, "shares_of_the_highest_filled_state_percent": {"O 2p": 98, "the rest": 2}, "shares_of_the_lowest_empty_state_percent": {"O 2p": 29, "Te 5s": 10, "Te 5p": 4, "the rest": 58}}, "ground_state": {"method": "r²SCAN", "program": "our DFT code", "energy_above_hull_meV_per_atom": 0, "magnetic_order": "none"}, "notes_on_the_results": {"notes": ["The highest energy at which K 3p holds most of the states is −12.05 eV, and the next band begins 3.40 eV above that.", "The rest of the states lies in shells that aren't named, such as most elements' outer s, or in no orbital, as between the atoms. At the conduction-band bottom it is so large that the named shells are a poor description. Most metals' empty p shells aren't projected on, so their neighbours' counts and shares take in part of that weight."]}, "run_times": {"this_property": ["Our DFT code, r²SCAN single point with density of states (10 atoms, 6×6×6 k-mesh, 12×12×12 k-mesh for the density of states): 48 s on 16 vCPUs (Intel Xeon)."]}}